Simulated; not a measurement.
{"formula": "V5CrGa2", "space_group": "I4/mmm", "property": "magnetic ground state among collinear orders", "method": {"name": "r²SCAN", "program": "dft", "known_error": "On metals of V to Ni other than oxides and halides in our tests, it told rightly whether a magnet has a net moment or is an antiferromagnet in 82 of 96, made strong magnets' net moments 14% too large on average, and gave moments to 13 of 22 that have no magnetic order. Its competing phases and elements may have used any of our builds. Put on one zero, their energies agreed within 0.13 meV per atom in nine of ten, but about one magnetic run in fifty ended in another state."}, "notes": ["The moments are spins alone, and a site's is that within a sphere whose radius is about 0.4 of its atom's shortest bond.", "A label such as V2 counts that element's sites, in the structure's order.", "r²SCAN puts the magnetic metals Cr, Fe and Co too low in energy beside many of their compounds, so one that has been made can seem unstable, most of all where that element is among its competing phases.", "Plain r²SCAN's moments in the antiferromagnetic metals that we tested were about right where the measured ones are large, but 1 to 2 μB too high where those are about 2 μB or less. Plain r²SCAN also gives moments, small or large, to many metals that have no magnetic order."], "caution": "Some of these results are doubtful; see the notes after them.", "structure": {"cell": {"a": 4.316, "c": 11.466}, "sites": [["V", "2a", 0, 0, 0], ["V", "8g", 0, 0.5, 0.1163], ["Cr", "2b", 0, 0, 0.5], ["Ga", "4e", 0, 0, 0.2502]], "relaxed_in": "r²SCAN", "starting_structure": "a calculated one from the Alexandria database"}, "values": {"magnetic_order": "antiferromagnetic", "kind_of_order_is_decided_in_this_method": true, "net_moment_μB_per_formula_unit": 0.0, "site_moments_μB": {"V2": [0.78, -0.78]}, "list_of_orders": [{"order": "the ground state's order (spins opposed in all of the V2–V2 pairs at 2.64 Å, all at 3.03 Å and none at 3.06 Å)", "energy_meV_per_magnetic_atom": -11.3}, {"order": "spins opposed in all of the V1–V2 pairs at 2.53 Å, none of the V2–V2 pairs at 2.64 Å, all at 3.03 Å and none at 3.06 Å (0.7 μB on Cr)", "energy_meV_per_magnetic_atom": -8.4}, {"order": "spins opposed in none of the V2–V2 pairs at 2.64 Å, all at 3.03 Å and all at 3.06 Å (0.2 μB on only 4/5 of the V)", "energy_meV_per_magnetic_atom": 0.0}, {"order": "spins opposed in all of the V1–V2 pairs at 2.53 Å, none of the V2–V2 pairs at 2.64 Å, none at 3.03 Å and none at 3.06 Å (0.3 μB on V and 0.4 μB on Cr)", "energy_meV_per_magnetic_atom": 0}]}, "ground_state": {"method": "r²SCAN", "program": "dft", "energy_above_hull_meV_per_atom": 74}, "notes_on_the_results": {"notes": ["By their coarse meshes of k-points, the list's energies can be several meV off.", "Another structure of this formula, one from OQMD in space group P-4m2, lies 31 meV per atom below the crystal.", "Spins are opposed in all of the V2–V2 pairs at 2.67 Å and in 1/5 at 3.05 Å. The spins form alternating (001) layers, 2.7 to 3.1 Å apart.", "This is the lowest state found from 33 collinear starts. The list's distances and energies, per magnetic atom, are from rougher runs with fewer k-points, on the structure relaxed from parallel spins. With the two compared states relaxed and with the full k-points, this state lies 12.4 meV per magnetic atom below the state that parallel spins led to. Some spins of a parallel start turned over by themselves, so there is no relaxed parallel state to compare with. The list leaves out the state without moments, which lies at +0.8. The atoms that count as magnetic here are 4/5 of the V."]}}